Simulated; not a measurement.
{"formula": "Ba2CaPt4In3", "space_group": "P-4m2", "property": "electric field gradients and quadrupole couplings", "method": {"name": "r²SCAN", "program": "dft", "known_error": "These runs use's own PAW data, which differ from the ground state's."}, "notes": ["The gradients are for atoms at rest. Vzz is the tensor's principal value of largest size. A coupling is the size of eQVzz/h, for the isotope's tabulated quadrupole moment Q (Stone, IAEA, INDC(NDS)-0833, 2021). A site's number counts its element's sites in the structure's order.", "Spin–orbit coupling is left out, which can move the gradients at and beside Pt and In. In our tests it moved some heavy elements' by next to nothing, and Bi's in Bi₂Se₃ by over half."], "caution": "Some of these results are doubtful; see the notes after them.", "structure": {"cell": {"a": 4.765, "c": 11.16}, "sites": [["Ba", "2g", 0, 0.5, 0.2708], ["Ca", "1a", 0, 0, 0], ["Pt", "1c", 0.5, 0.5, 0.5], ["Pt", "1d", 0, 0, 0.5], ["Pt", "2g", 0, 0.5, 0.8587], ["In", "1b", 0.5, 0.5, 0], ["In", "2g", 0, 0.5, 0.6141]], "relaxed_in": "r²SCAN", "starting_structure": "a calculated one from the Alexandria database"}, "values": {"sites": {"Ba": {"Vzz_1e21_V_per_m2": -4.53, "asymmetry": 0.38, "isotope": "137Ba", "quadrupole_coupling_size_MHz": 25.8, "highest_NQR_line_MHz": 13.2}, "Ca": {"Vzz_1e21_V_per_m2": 2.98, "asymmetry": 0.0, "isotope": "43Ca", "quadrupole_coupling_size_MHz": 2.94, "highest_NQR_line_MHz": 0.63}, "Pt1": {"Vzz_1e21_V_per_m2": 17.0, "asymmetry": 0.0, "Vzz_axis": "along c"}, "Pt2": {"Vzz_1e21_V_per_m2": 19.1, "asymmetry": 0.0, "Vzz_axis": "along c"}, "Pt3": {"Vzz_1e21_V_per_m2": 30.7, "asymmetry": 0.43, "Vzz_axis": "at right angles to c"}, "In1": {"Vzz_1e21_V_per_m2": 2.22, "asymmetry": 0.0, "isotope": "115In", "quadrupole_coupling_size_MHz": 41.5, "highest_NQR_line_MHz": 6.92}, "In2": {"Vzz_1e21_V_per_m2": -4.64, "asymmetry": 0.23, "isotope": "115In", "quadrupole_coupling_size_MHz": 86.7, "highest_NQR_line_MHz": 14.4}}}, "ground_state": {"method": "r²SCAN", "program": "dft", "energy_above_hull_meV_per_atom": 62, "magnetic_order": "none"}, "notes_on_the_results": {"notes": ["By Löwdin's projections in the DFT code, Pt1's d orbitals hold 9.16 electrons, and dxy + dx²−y² − (dxz + dyz)/2 − dz² is −0.05, with z along the axis of Vzz; Pt2's d orbitals hold 9.16 electrons, and dxy + dx²−y² − (dxz + dyz)/2 − dz² is −0.05, with z along the axis of Vzz; Pt3's d orbitals hold 9.19 electrons, and dxy + dx²−y² − (dxz + dyz)/2 − dz² is −0.06, with z along the axis of Vzz. These counts move charge from anions to cations, so they compare only between sites with like neighbours, and to about 0.03 electron. A positive imbalance makes Vzz more positive, but uneven p orbitals, which aren't counted, often outweigh it.", "The gradient at Pt1, Pt2 and Pt3 is what is left of large parts that cancel.", "At Ba, Ca, In1 and In2, a coarser mesh of k-points may change the gradient by up to a quarter, or by 0.04 × 10²¹ V/m² where it is small.", "We haven't compared a gradient at Pt1, Pt2 and Pt3 with measurement, so the known error doesn't cover it."]}, "run_times": {"this_property": ["r²SCAN single point with electric field gradients (10 atoms, 1,568 k-points): 84 s on 4 vCPUs (Intel Xeon).", "r²SCAN single point with electric field gradients on a coarser k-mesh as a check (10 atoms, 726 k-points): 1.9 min on 4 vCPUs (Intel Xeon).", "r²SCAN single point (10 atoms, 384 k-points): 60 s on 4 vCPUs (AMD EPYC).", "Together these used 17 vCPU-minutes."]}}